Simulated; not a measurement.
{"material": "amorphous Si₆₀Al₄₀ oxynitride with 32% N", "nominal_atomic_percent": {"Al": 15.68, "N": 19.46, "O": 41.35, "Si": 23.51}, "how_its_cells_were_made": "The learned potential PET-MAD-S 1.6 cooled 6 melts of about 102 atoms (starting temperature 4100 to 4300 K) at 89 to 95 K/ps, with its pressure corrected to DFT's, to 45% of their starting temperature, and then to 300 K in a few ps. VASP, in r²SCAN+rVV10 without spin, then relaxed each glass's atoms and volume at 0 K. Springs kept the hot anions from pairing. So fast a quench leaves more disorder than a real glass has, and the composition may really crystallise or unmix.", "cell": "Number 1 of 6. One cell's values scatter about the glass's.", "atoms_in_the_cell": {"Al": 16, "N": 20, "O": 42, "Si": 24}, "structure": {"method": "A learned potential's quench, last relaxed in r²SCAN+rVV10 by our DFT code.", "cubic_cell_side_angstrom": 10.696, "positions_angstrom": {"Al": [[3.58, 7.65, 3.05], [9.34, 9.8, 1.34], [5.42, 9.07, 4.76], [10.11, 4.91, 1.6], [4.75, 6.55, 0.33], [2.51, 2.28, 3.23], [6.16, 10.21, 1.78], [7.98, 6.5, 4.8], [10.0, 3.18, 7.63], [5.11, 5.07, 3.71], [8.58, 9.35, 3.87], [1.96, 6.63, 7.12], [5.59, 4.13, 9.62], [1.74, 1.49, 7.13], [8.09, 8.86, 6.77], [6.03, 7.25, 8.47]], "N": [[3.57, 1.85, 7.17], [5.1, 7.89, 9.86], [0.07, 3.24, 1.03], [6.22, 10.25, 10.47], [6.19, 6.35, 1.49], [2.98, 9.63, 0.0], [2.04, 8.38, 2.36], [1.03, 5.72, 5.81], [5.56, 3.99, 7.8], [8.61, 8.62, 0.11], [5.62, 1.26, 1.52], [3.58, 5.87, 3.09], [5.47, 8.73, 2.81], [4.05, 10.5, 8.73], [4.21, 5.14, 10.05], [4.31, 10.03, 5.87], [10.35, 2.36, 9.25], [7.89, 10.38, 2.45], [5.89, 3.87, 2.62], [0.66, 5.38, 2.97]], "O": [[8.71, 10.69, 9.19], [9.19, 2.14, 2.83], [1.68, 4.24, 9.89], [8.97, 0.33, 4.63], [8.13, 7.69, 3.31], [9.47, 9.83, 6.67], [5.94, 1.1, 7.28], [2.1, 1.63, 10.38], [2.62, 3.57, 2.06], [2.34, 8.26, 6.86], [5.05, 4.48, 5.3], [8.43, 4.86, 2.08], [10.12, 6.16, 0.37], [9.28, 5.44, 4.66], [6.31, 6.44, 4.14], [1.89, 6.48, 8.8], [5.21, 6.61, 7.06], [2.75, 6.85, 0.41], [7.32, 6.13, 8.78], [7.81, 1.82, 10.56], [7.17, 9.1, 5.23], [8.28, 7.06, 6.52], [3.91, 7.98, 4.74], [6.85, 4.16, 0.05], [1.47, 0.24, 8.35], [1.08, 3.22, 6.98], [4.12, 1.82, 3.62], [2.23, 3.67, 4.51], [3.12, 5.02, 6.87], [6.71, 1.64, 3.93], [5.35, 2.25, 9.56], [0.68, 0.88, 5.87], [10.02, 0.69, 0.75], [1.79, 9.56, 4.63], [7.14, 8.81, 8.27], [0.02, 7.67, 4.36], [0.5, 8.5, 0.04], [10.25, 9.49, 2.85], [9.34, 4.76, 7.64], [9.17, 1.93, 6.73], [1.08, 1.35, 2.82], [9.7, 7.26, 8.69]], "Si": [[2.02, 8.36, 0.66], [8.12, 1.11, 3.42], [6.24, 1.37, 10.66], [2.61, 5.56, 9.88], [6.57, 7.37, 2.73], [0.9, 8.78, 3.51], [9.25, 1.33, 9.99], [7.67, 9.53, 9.71], [5.08, 2.41, 7.8], [4.82, 5.07, 6.75], [4.45, 0.35, 7.17], [4.57, 9.44, 9.93], [1.87, 4.29, 5.99], [0.96, 2.86, 10.32], [6.93, 4.72, 1.55], [2.95, 9.02, 5.63], [2.26, 4.84, 2.97], [0.07, 6.01, 4.44], [9.9, 7.53, 10.31], [9.82, 0.61, 6.09], [8.7, 6.17, 7.97], [10.54, 1.9, 1.96], [5.51, 2.25, 2.91], [2.53, 0.23, 9.56]]}}, "density": {"method": "The volume that VASP's r²SCAN+rVV10 gave after the learned potential's quench.", "known_error": "It was 4% from the measured density (root mean square) in 45 oxide glasses and dense films.", "g_per_cm3": 2.79}, "thermal_conductivity": {"method": "Calculated by the harmonic theory of Allen and Feldman, in r²SCAN+rVV10 without spin, by our plane-wave PAW DFT code. That relaxed the cell's atoms again at its volume, to 0.003 eV/Å, and found its force constants by perturbation theory, at 500 eV and Γ. They were interpolated to 4×4×4 wavevectors, with the long-ranged forces of the Born charges. A mode's diffusivity sums its couplings to the others by the heat flux, and we gave that sum's delta function a Gaussian's standard deviation of 1.6 meV, which is four spacings of the lower half of the modes. The modes have Bose–Einstein statistics, and the structure is frozen at every temperature. Anharmonicity, the long free paths of sound waves, any electrons' heat and a film's interfaces are left out.", "known_error": "It usually reads low, and it failed its check on films. For about 55 bulk oxide glasses at room temperature, it gave a median 0.8 of the measured value, and 0.65 to 1.1 for eight in ten. About a quarter of those were measured as diffusivities, which we multiplied by our own heat capacities. For 19 oxide and nitride films the median was 0.8 too, but that range was 0.5 to 1.6, and it predicted the changes between one laboratory's films no better than assuming none. In–Zn and In–Ga–Zn oxides read 0.45 to 0.75, and no oxide of Hf or Zr could be checked. Other temperatures are nearly unchecked, and the cold values can be much lower still, as Si₃N₄'s was at 100 K.", "at_300_k_w_per_m_k": 1.13, "along_x_y_and_z_at_300_k_w_per_m_k": [1.13, 1.2, 1.07], "by_temperature_w_per_m_k": {"100 K": 0.476, "150 K": 0.719, "200 K": 0.9, "250 K": 1.03, "300 K": 1.13, "400 K": 1.27, "500 K": 1.35, "600 K": 1.4}}, "dielectric_response": {"method": "Perturbation theory in r²SCAN+rVV10 by our DFT code, on a shifted 2×2×2 mesh, with the ions' part from the harmonic modes at Γ. One soft mode can dominate that part in a cell.", "known_error": "These weren't themselves checked against measurements. In 356 oxide cells both constants were a median 2% above those of a method in VASP, whose static constant erred by about 25% against measured oxides. That one was 1.6 to 1.8 times too high for five of nine films with much La or Zr, and only 0.4 to 0.6 of the four highest measured constants, those of Nb₂O₅, SrTa₂O₆, LaLuO₃ and a bismuth borate.", "electronic_dielectric_constant": 2.97, "static_dielectric_constant": 6.5, "mean_born_charges_e": {"Al": 2.72, "N": -2.14, "O": -1.81, "Si": 3.15}}, "run_times": ["r²SCAN+rVV10 relaxation, perturbation theory with a field and Allen–Feldman sums in our DFT code (102 atoms): 386 s on 16 vCPUs (AMD EPYC)."]}